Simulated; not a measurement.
{"formula": "Sr2MgPtO6", "space_group": "R-3", "property": "orbital make-up of the electronic states", "method": {"name": "r²SCAN, with Löwdin's projections of the states", "program": "our DFT code", "known_error": "In our tests on 61 crystals, our DFT code and VASP agreed within 0.05 eV on a centre and 1 point on a share nine times in ten, but another choice of orbitals often changes a share by 10 to 60% of itself, and typically moves a centre by 0.1 eV, or by 0.3 for an early metal's d and 0.7 for a metal's p."}, "notes": ["Our DFT code projects the states on free atoms' orbitals, made orthogonal by Löwdin's method, and our own script averages over energy, so counts and shares are approximate.", "A shell's centre is the mean energy of the middle 80% of its filled states, over all its element's atoms, and its marks are the means around their 10% and 90% points. Its count includes its share of the bonds, so a formally empty shell has one too.", "What a shell has below the lowest energy that is counted, as in the 2s bands of N, O and F, is left out, so its count can be short.", "Energies are from the Fermi level, and states are counted down to −12 eV. A shell may have gaps between its marks, so its centre is a mean and needn't be a level. Weight in a distant band can pull a mark far out, and the centre too.", "Densities of states are of both spins, and are converged to about 5%, except beside narrow peaks and in dips. Those at the Fermi level are averaged over about 0.1 eV, so beside a steep edge they take in its tail.", "The rest of the states lies in shells that aren't named, such as most elements' outer s, or in no orbital, as between the atoms. Most metals' empty p shells aren't projected on, so their neighbours' counts and shares take in part of that weight.", "The empty d shell of Sr is projected on for the shares, and not for the counts.", "The d shell of Sr is wide enough to take in part of the neighbours' states, so its weight at the Fermi level can be too high.", "These states are calculated without spin–orbit coupling, which would split Pt 5d.", "The remaining notes are on the crystal's structure and ground state.", "Without a U, r²SCAN can turn an insulating oxide or halide with moments into a metal.", "The magnetic orders were compared without spin–orbit coupling, which is strong on Pt, and can change which is lowest.", "r²SCAN can give a metal moments that are too large, or that the real one lacks, and can choose the wrong order."], "caution": "The crystal's structure or ground state is in some doubt; see the notes after the results.", "structure": {"cell": {"a": 5.608, "c": 13.559}, "sites": [["Sr", "6c", 0, 0, 0.25], ["Mg", "3a", 0, 0, 0], ["Pt", "3b", 0, 0, 0.5], ["O", "18f", 0.0088, 0.4626, 0.2485]], "relaxed_in": "r²SCAN", "starting_structure": "a calculated one from the Open Quantum Materials Database"}, "values": {"filled_shells": {"Pt 5d": {"electrons_per_atom": 7.0, "centre_eV": -5.38, "lower_mark_eV": -6.7, "upper_mark_eV": -0.6}, "O 2p": {"electrons_per_atom": 5.1, "centre_eV": -2.53, "lower_mark_eV": -6.0, "upper_mark_eV": -0.7}}, "states_at_the_fermi_level_per_eV_per_atom": 0.33, "mean_states_per_eV_per_atom_in_ranges_from_the_fermi_level": {"−1.5 to 0 eV": 0.75, "−0.3 to 0 eV": 0.44, "0 to 0.3 eV": 0.34, "0 to 1.5 eV": 0.13}, "shares_at_the_fermi_level_percent": {"O 2p": 60, "Pt 5d": 32, "Sr 4d": 4, "the rest": 4}, "states_at_the_fermi_level_per_eV_per_atom_of_its_element": {"Sr 4d": 0.061, "Pt 5d": 1.07, "O 2p": 0.33}}, "ground_state": {"method": "r²SCAN", "program": "our DFT code", "energy_above_hull_meV_per_atom": 0, "magnetic_order": "ferromagnetic", "kind_of_order_is_decided_in_this_method": false}, "notes_on_the_results": {"notes": ["Within 1.5 eV of the Fermi level the density of states, per eV and atom and averaged over about 0.1 eV, is highest (1.07) at −1.20 eV. It stays above half of that from −2.63 to −0.33 eV, which reaches beyond those 1.5 eV. Within 1.5 eV of the Fermi level it is lowest (0.000) at the upper end of that range.", "The remaining notes are on the crystal's structure and ground state.", "The magnetic order is undecided, since the lowest states are too close to rank with confidence.", "By the formula's charges, its Pt has four 5d electrons, and in an octahedron spin–orbit coupling usually leaves such an ion with no moment (J = 0). So the real crystal may well have no moments on Pt, and no order of them. In our tests K₂OsBr₆ and Ba₂YIrO₆ kept their moments even with the coupling, though both are really non-magnetic (Warzanowski et al., doi:10.1103/PhysRevB.108.125120, 2023; and Hammerath et al., arXiv:1707.06027, 2017)."]}, "run_times": {"this_property": ["Our DFT code, r²SCAN single point with density of states, 2 runs (10 atoms, 8×8×8 k-mesh, 14×14×14 k-mesh for the density of states, spin-polarised): 41 to 42 s each on 16 vCPUs (AMD EPYC).", "Of these, the runs added for the analysis of the shells (methods run: r²SCAN) used 11 vCPU-minutes.", "Of these, the runs added for the analysis of the Fermi level (methods run: r²SCAN) used 11 vCPU-minutes.", "A calculation may also rest on runs that weren't added for it."]}}